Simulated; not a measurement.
{"formula": "Ba2GeO2S2", "space_group": "P2_1/m", "property": "spin–orbit splittings at the band edges", "method": {"name": "r²SCAN with spin–orbit coupling", "program": "dft", "known_error": "In our tests on 11 semiconductors with no atom heavier than tellurium, r²SCAN's split-off energies were typically 5% under the measured ones (in Carrier and Wei, arXiv:cond-mat/0403409), while its gaps are usually too narrow, and its spin splittings have had only one test against measurement (Sakano et al., arXiv:1205.3005)."}, "notes": ["The bands, and so the gap, were made self-consistent with spin–orbit coupling, with no atom moved.", "The crystal has an inversion, which with time reversal keeps every level twofold, so no band's spins are split.", "Coordinates of k are in the reciprocal axes of the conventional cell.", "The remaining notes are on the crystal's structure and ground state.", "The gap in r²SCAN is typically 20 to 30% too narrow, by our tests."], "values": {"r²SCAN_gap_without_the_coupling_eV": 3.3, "r²SCAN_gap_with_the_coupling_eV": 3.3, "valence_top_at": "Γ", "conduction_bottom_at": "zone-boundary point k = (0.5, 0, 0)", "valence_spin_splitting_meV": 0, "valence_spin_splitting_coefficient_α_eV_Å": 0, "conduction_spin_splitting_meV": 0, "conduction_spin_splitting_coefficient_α_eV_Å": 0}, "structure": {"cell": {"a": 6.651, "b": 6.207, "c": 8.037, "beta": 107.91}, "sites": [["Ba", "2e", 0.1878, 0.25, 0.0347], ["Ba", "2e", 0.2089, 0.25, 0.5516], ["Ge", "2e", 0.7728, 0.25, 0.1984], ["O", "4f", 0.0546, 0.5249, 0.7537], ["S", "2e", 0.5955, 0.25, 0.3875], ["S", "2e", 0.6207, 0.25, 0.914]], "relaxed_in": "r²SCAN", "starting_structure": "a calculated one from the Open Quantum Materials Database"}, "ground_state": {"method": "r²SCAN", "program": "dft", "energy_above_hull_meV_per_atom": 16, "magnetic_order": "none"}, "notes_on_the_results": {"notes": ["Without the coupling, neither edge is a threefold level that lies clear of the other bands, so no split-off energy is given."]}, "run_times": {"this_property": ["r²SCAN+SOC single point with band energies (14 atoms, 30 k-points, with a search for the band edges over many further k-points): 39 s on 16 vCPUs (Intel Xeon)."]}}